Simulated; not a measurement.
{"subject": "HfS₂ with V on 4.17% of the Hf sites (6.2×10²⁰ cm⁻³)", "series": ["Dopants on 4.17% of the Hf sites of HfS₂ (6.2×10²⁰ cm⁻³)", "V on Hf in HfS₂"], "host": {"name": "HfS₂", "space_group": "P-3m1", "conventional_vectors_ang": {"a": [1.815, -3.144, 0.0], "b": [1.815, 3.144, 0.0], "c": [0.0, 0.0, 5.88]}, "about": "Its lattice was relaxed beforehand in our DFT code, with r²SCAN+rVV10. It's the bulk layered crystal, and not a monolayer. Where the cell has several layers, only one holds a dopant.", "conduction_edge_at": "L", "valence_edge_at": "a point 0.17 Å⁻¹ from Γ"}, "cell": {"about": "One neutral dopant in a periodic cell with the undoped lattice, so the dopants form an ordered array, all of them substitutional, with no pairs, clusters or compensating defects. It doesn't show whether so much can be dissolved, or how much of it would be active in a real sample. In particular, one neutral dopant can't form a negative DX centre by taking another's electron.", "formula": "Hf23S48V", "nearest_dopants_apart_ang": 11.8, "vectors_ang": [[0.0, 0.0, 11.76], [0.0, 12.576, 0.0], [-10.891, -6.288, 0.0]]}, "structure": {"method": "r²SCAN+rVV10 in VASP 6.6.1 (our patched build), on a k-mesh of 3×3×3, through Γ, with our own optimiser. PBEsol first relaxed 6 starts with no symmetry in a cell of 72 atoms: the dopant on its site, with its neighbours moved out or in, with a bond broken in either of two ways, and shaken. r²SCAN+rVV10 then relaxed the lowest few there, each with the symmetry that it nearly had, and the best once more with no symmetry and a bond stretched. A form with less symmetry is taken only if it's lower by about 0.03 eV. In r²SCAN+rVV10, a dopant whose valence differs from the replaced atom's began with a moment, and unless one is given lost it, or was lower without it. A hybrid's own relaxation, which wasn't run, might trap a carrier that this leaves free.", "site": "Hf site, beside 6 S", "point_group": "-3m", "keeps_the_site's_symmetry": true, "dopant's_move_ang": 0.0, "bonds_ang": ["S 2.431", "S 2.431", "S 2.431", "S 2.431", "S 2.431", "S 2.431"], "moment_bohr_magnetons": 1.0, "the_replaced_atom's_bonds_ang": ["S 2.539", "S 2.539", "S 2.539", "S 2.539", "S 2.539", "S 2.539"], "atoms_near_the_dopant_ang": ["V 0.000 0.000 0.000", "S 0.000 1.992 1.394", "S 1.725 -0.996 1.394", "S -1.725 -0.996 1.394", "S 0.000 -1.992 -1.393", "S 1.725 0.996 -1.393", "S -1.725 0.996 -1.393", "Hf -3.594 0.000 0.000", "Hf 1.797 3.112 0.000", "Hf -1.797 3.112 0.000", "Hf 1.797 -3.113 0.000", "Hf -1.797 -3.113 0.000", "Hf 3.594 0.000 0.000"]}, "lattice_strain": {"method": "r²SCAN+rVV10 in VASP 6.6.1 (our patched build): the doped cell's stress, less the undoped cell's and corrected for the plane waves' cutoff and the forces left on its atoms, over the host's stiffness. This is the strain that would free the cell, to first order, averaged over the dopant's orientations. It includes the free carriers' own effect. The bands below are at the undoped lattice, and the gap's further change is the undoped host's under this strain, in r²SCAN+rVV10.", "known_error": "Against measured lattices, for 17 dopants in Si, Ge, diamond, GaAs, GaSb and two oxides, the median error in the strain over the dopants' density was 0.25 Å³, or 9%, with every sign right, which passed our check. In those oxides, Nb's in SrTiO₃ was 1% too large, and Sn's in In₂O₃ 37% too small. It has no layered host.", "mean_linear_strain_percent": -0.251, "by_axis_percent": {"across c": -0.303}, "linear_strain_over_the_dopants'_density_ang3": -4.04, "gap's_further_change_eV": -0.027}, "bands": {"method": "Each method is a self-consistent run in VASP 6.6.1 (our patched build) on the structure above, with a Gaussian smearing of 0.08 eV and no spin–orbit coupling. Our own script unfolds its orbitals by projecting them on the host's Bloch states. A doped cell's band edge is where most of the weight of the host's edge state has gone, so the dopant's own states may lie in the gap beyond it. Where the dopant splits degenerate states, an edge or valley is the mean of those that fold onto one k-point of the cell. Changes are from the same cell with no dopant, and an edge's own shift is against the mean potential at the cores of the host's atoms beyond the dopant's neighbours. A share on an atom is that of the weight within all the atoms' spheres. Carriers count as free where over half of their orbital (or 35%, if that gives a whole number of them) lies on the host's few states nearest the edge, or nearly all on its nearest dozen, and the edge itself holds some. Two filled orbitals that share one such state evenly count as one. The plane waves reach 330 eV, with the PAW files Hf_pv, S_GW and V_sv. Levels are from the doped cell's valence edge, and their ranges are over the k-points that were run. The dopant's own are the states with over a quarter of their weight on it, within the energies that were looked at.", "known_error": "Which of a dopant's carriers are bound, and its own levels, weren't checked against measurements, and one dopant in a cell can't be a mixture of charge states. Mo on 6.25% of In₂O₃'s In sites has no free electrons here in HSE06, though measured Mo-doped films have 2 to 5×10²⁰ cm⁻³. In our tests on F in ZnO and Al in Si, a cutoff of 620 eV with finer grids moved the meta-GGAs' change of gap, Fermi level and mass by at most 1%. For Al in 54 atoms of Si, a finer k-mesh moved HSE06's by 3%, 1% and under 1%. The array's shape matters. For 147 dopants in two shapes of cell, scaled to one concentration, r²SCAN's change of gap differed by a median of 0.012 eV (28% of it), and for one in ten by over 0.04 eV, or more than its own size. ", "r²SCAN, a meta-GGA": {"k_mesh": "4×4×4, shifted off Γ", "spin": "It was started with a moment, and the array's moments are all parallel. An edge's level is the two spins' mean.", "moment_bohr_magnetons": {"cell": 1.0, "in_the_dopant's_sphere": 1.18, "in_its_neighbours'": -0.14}, "undoped_gap_eV": 1.388, "valence_edge": {"shift_eV": 0.021, "weight_kept_percent": 99, "on_the_dopant_percent": 0.4, "minority_spin_over_majority_eV": -0.008}, "conduction_band_at_the_level_that_one_electron_for_each_dopant_would_reach": {"slope_over_the_undoped_band's": 0.95, "at_each_pair_of_k_points": [0.93, 0.95, 0.95, 0.96], "with_only_the_seven_nearest_put_down_to_the_array": 0.92, "with_the_array's_own_slowing": 0.89, "weight_kept_percent": 73, "on_the_dopant_percent": 8.6, "mostly_in_its_shell": "d", "on_the_replaced_atom_when_undoped_percent": 3.4}, "energies_looked_at_eV": [-1.2, 3.8]}, "TASK, a meta-GGA made for band gaps": {"k_mesh": "4×4×4, shifted off Γ", "spin": "It was started with a moment, and the array's moments are all parallel. An edge's level is the two spins' mean.", "moment_bohr_magnetons": {"cell": 1.0, "in_the_dopant's_sphere": 1.35, "in_its_neighbours'": -0.26}, "undoped_gap_eV": 1.941, "valence_edge": {"shift_eV": 0.023, "weight_kept_percent": 99, "on_the_dopant_percent": 0.2, "minority_spin_over_majority_eV": -0.016}, "conduction_band_at_the_level_that_one_electron_for_each_dopant_would_reach": {"slope_over_the_undoped_band's": 0.93, "at_each_pair_of_k_points": [0.92, 0.93, 0.93, 0.93], "with_only_the_seven_nearest_put_down_to_the_array": 0.89, "with_the_array's_own_slowing": 0.83, "weight_kept_percent": 73, "on_the_dopant_percent": 14.0, "mostly_in_its_shell": "d", "on_the_replaced_atom_when_undoped_percent": 3.4}, "energies_looked_at_eV": [-1.2, 4.5]}, "LAK, a meta-GGA made for gaps and bonding": {"k_mesh": "4×4×4, shifted off Γ", "spin": "It was started with a moment, and the array's moments are all parallel. An edge's level is the two spins' mean.", "moment_bohr_magnetons": {"cell": 1.0, "in_the_dopant's_sphere": 1.17, "in_its_neighbours'": -0.14}, "undoped_gap_eV": 1.62, "valence_edge": {"shift_eV": 0.021, "weight_kept_percent": 99, "on_the_dopant_percent": 0.4, "minority_spin_over_majority_eV": -0.009}, "conduction_band_at_the_level_that_one_electron_for_each_dopant_would_reach": {"slope_over_the_undoped_band's": 0.94, "at_each_pair_of_k_points": [0.93, 0.94, 0.94, 0.94], "with_only_the_seven_nearest_put_down_to_the_array": 0.9, "with_the_array's_own_slowing": 0.85, "weight_kept_percent": 72, "on_the_dopant_percent": 13.0, "mostly_in_its_shell": "d", "on_the_replaced_atom_when_undoped_percent": 3.4}, "energies_looked_at_eV": [-1.2, 4.0]}, "no_result": {"HSE06": "It wasn't run in this cell."}}, "run_times": ["PBEsol relaxation of a doped cell in VASP, 6 runs (72 atoms): 1,283 to 2,275 s each on 16 vCPUs (AMD EPYC).", "r²SCAN+rVV10 relaxation of a doped cell in VASP, 3 runs (72 atoms): 1,335 to 9,803 s each on 32 vCPUs (AMD EPYC, Intel Xeon).", "r²SCAN+rVV10 stress of the doped cell in VASP (72 atoms): 3,593 s on 32 vCPUs (AMD EPYC).", "r²SCAN+rVV10 stress of the undoped cell in VASP (72 atoms): 2,030 s on 32 vCPUs (AMD EPYC).", "r²SCAN bands of the doped cell in VASP (72 atoms): 1,950 s on 32 vCPUs (Intel Xeon).", "r²SCAN bands of the undoped cell in VASP (72 atoms): 1,160 s on 32 vCPUs (AMD EPYC).", "TASK bands of the doped cell in VASP (72 atoms): 2,309 s on 32 vCPUs (AMD EPYC).", "TASK bands of the undoped cell in VASP (72 atoms): 1,095 s on 32 vCPUs (Intel Xeon).", "LAK bands of the doped cell in VASP (72 atoms): 1,710 s on 32 vCPUs (Intel Xeon).", "LAK bands of the undoped cell in VASP (72 atoms): 803 s on 32 vCPUs (Intel Xeon)."]}